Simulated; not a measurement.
{"series": "Mn in place of Sc at the grain boundaries of Al3Sc (L12)", "what_changes": "the boundary", "about": "These values are gathered from the members' own records, and the series may have further members that aren't given here. A pair of members is compared in the methods that have both. The methods disagree on it if two put it in opposite orders, each by more than any stated margin, and it's otherwise too close to tell if one is within that margin. Signs are counted likewise. A percentage is null where the mean size is within the margin. Agreement between methods doesn't show that they're right.", "quantities": [{"quantity": "segregation energy, in eV: the guest's lowest form at the boundary less its lowest in the bulk, so negative where it's bound", "methods_and_checks": ["r²SCAN relaxations, from a learned potential's search, with the other methods as single points on those structures, scaled to their own lattices. They're at 0 K, with one guest in a small periodic cell. A guest is kept to its named sort of site, in the bulk too, though it may prefer another. In our tests on 6 cases in conducting compounds, twice the area moved the lowest segregation energy by 0.03 eV on average (3% of the mean size, and at most 0.05 eV), and the change in the work of separation by 0.02 eV on average (2% of the mean size, and at most 0.03 eV). Harder searches on other potentials found a form over 0.05 eV lower, in the bulk or at the boundary, in 1 of 20 random cases, and on the faces in 1 of 20. The wider cells were of NiAl, RuAl and TiN, the searches were in those, ZrN and TaN, and neither had a silicide or an antisite. Too few measurements could be compared to pass or fail our segregation energies in conducting compounds. Against the only one, a loosely measured free energy in NiAl, r²SCAN bound the guest too strongly, by 438% of the measured size."], "members": [{"member": "Σ11 (113)[1-10] symmetric tilt boundary", "r²SCAN": -0.65, "PBEsol": -0.67, "RPBE": -0.61}, {"member": "Σ5 (210)[001] symmetric tilt boundary", "r²SCAN": -0.33, "PBEsol": -0.36, "RPBE": -0.32}, {"member": "Σ3 (112)[1-10] symmetric tilt boundary", "r²SCAN": -0.83, "PBEsol": -0.98, "RPBE": -0.8}, {"member": "Σ5 (310)[001] symmetric tilt boundary", "r²SCAN": -0.4}]}, {"quantity": "change in the ideal work of separation, in eV for each guest, when the boundary is parted into two free faces, with the guest in its lowest form on or just under either face", "methods_and_checks": ["r²SCAN relaxations, from a learned potential's search, with the other methods as single points on those structures, scaled to their own lattices. They're at 0 K, with one guest in a small periodic cell. A guest is kept to its named sort of site, in the bulk too, though it may prefer another. In our tests on 6 cases in conducting compounds, twice the area moved the lowest segregation energy by 0.03 eV on average (3% of the mean size, and at most 0.05 eV), and the change in the work of separation by 0.02 eV on average (2% of the mean size, and at most 0.03 eV). Harder searches on other potentials found a form over 0.05 eV lower, in the bulk or at the boundary, in 1 of 20 random cases, and on the faces in 1 of 20. The wider cells were of NiAl, RuAl and TiN, the searches were in those, ZrN and TaN, and neither had a silicide or an antisite. Too few measurements could be compared to pass or fail our changes to cohesion in conducting compounds. r²SCAN had the right sign for 0 of 2 guests that mechanical tests find to strengthen NiAl's boundaries, or for 2 of 2 with the guest left where the cut finds it. No other compound was checked."], "members": [{"member": "Σ11 (113)[1-10] symmetric tilt boundary", "r²SCAN": -0.04, "PBEsol": 0.05, "RPBE": 0.02}, {"member": "Σ5 (210)[001] symmetric tilt boundary", "r²SCAN": -0.21, "PBEsol": -0.19, "RPBE": -0.16}, {"member": "Σ3 (112)[1-10] symmetric tilt boundary", "note": "In r²SCAN, on the faces, the cell without the guest is magnetic, which may be an artefact. ", "r²SCAN": -0.46, "PBEsol": -0.22, "RPBE": -0.26}, {"member": "Σ5 (310)[001] symmetric tilt boundary", "r²SCAN": -0.25, "PBEsol": -0.1, "RPBE": -0.18}], "agreement": {"margin": 0.05, "PBEsol against r²SCAN": {"on_each_member's_sign": {"agree": 3, "disagree": 0, "too_close_to_tell": 1}, "on_each_pair's_order": {"agree": 4, "disagree": 0, "too_close_to_tell": 2}, "mean_difference": 0.125, "mean_absolute_difference_as_percent_of_the_mean_size": 52.1, "mean_absolute_difference_in_changes_between_members_as_percent_of_their_mean_size": 55.4}, "RPBE against r²SCAN": {"on_each_member's_sign": {"agree": 3, "disagree": 0, "too_close_to_tell": 1}, "on_each_pair's_order": {"agree": 5, "disagree": 0, "too_close_to_tell": 1}, "mean_difference": 0.095, "mean_absolute_difference_as_percent_of_the_mean_size": 39.6, "mean_absolute_difference_in_changes_between_members_as_percent_of_their_mean_size": 35.4}}}]}